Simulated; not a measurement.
{"material": "amorphous SiO₂/largely crystalline HfO₂ with an oxide layer of 75% Zr and 25% Pb", "family": "dipole layers between amorphous silica and largely crystalline hafnia", "design": {"dopant": "Zr", "codopant": "Pb", "share": 25}, "added_cations_1e14_per_cm2": {"Pb": 1.81, "Zr": 5.44}, "method": "Learned potentials made this structure. NEP89 quenched the two films, and PET-MAD relaxed them, and then, with every mass set to 25 u, melted the middle of the stack at 5000 K, held it at 3200 K for 4.5 ps, cooled it to 1400 K in 9 ps and then to 100 K, and relaxed it. r²SCAN at 500 eV (PAW, Γ point, dipole correction) then relaxed it for up to 12 steps, towards 0.12 eV/Å. Atoms tagged 0 stayed where the potentials put them, and those tagged 2 moved as one body. The undoped stacks' and crystalline oxides' values were calculated beforehand in the DFT code, with the same PAW files. A threshold shift is the vacuum step of a blank, which is the same stack with a layer of HfO₂, less this stack's.", "check_against_measurements": "This method missed its check: for six elements, differences between mean shifts were 0.32 V off, where 0.25 was allowed and predicting no change gives 0.44. That supports a large change's direction, and not its size. The other quantities are unchecked. No measured shift was compared for Pb. No measured shift was compared for Zr.", "limits": "There is no silicon channel, gate metal or fixed charge, and the layer was put at the interface by hand. The potentials have no explicit long-range electrostatics. PET-MAD's energies favour large dipoles more than r²SCAN's do, so it probably exaggerates differences between layers. The slab's free faces can set its gap. The melt's height is fixed by an assumed volume for each oxide, which the added thickness mostly repeats.", "note": "This is one small glass. Its step scatters from glass to glass by 0.6 to 1.2 V, depending on the layer, so only the mean of many is a prediction. A state's shares are as the DFT code divides it among the atoms, and another division would give other shares.", "zero_of_the_shifts": "The blank only adds HfO₂ to HfO₂, which should shift nothing, yet its vacuum step lies 0.26 ± 0.05 V from that of the stack with no layer, for an unknown cause. So the zero of these shifts is unsure by about that much, and those from the blank were mostly more negative than the measured ones. This layer's mean shift is negative from the blank and positive from the stack with no layer, so the calculation doesn't show which way it moves a threshold.", "threshold_shift_of_all_cells_V": {"mean": -0.246, "standard_error": 0.059, "cells": 128, "mean_from_the_stack_with_no_layer": 0.019}, "r2SCAN": {"vacuum_step_hafnia_less_silica_eV": -1.567, "slab_gap_eV": 4.177, "highest_filled_state_shares": {"O": 0.84, "Si": 0.01, "Hf": 0.02, "Zr": 0.02, "Pb": 0.12}, "lowest_empty_state_shares": {"O": 0.36, "Si": 0.01, "Hf": 0.05, "Zr": 0.06, "Pb": 0.52}, "threshold_shift_V": -0.255, "largest_force_left_eV_per_angstrom": 0.115, "dopants": {"Pb": {"effective_coordination_number": 2.67, "oxygen_bond_angstrom": 2.301, "share_of_its_oxygens_on_Si": 0.14, "share_of_its_oxygens_on_Hf": 0.57}, "Zr": {"effective_coordination_number": 4.59, "oxygen_bond_angstrom": 2.037, "share_of_its_oxygens_on_Si": 0.29, "share_of_its_oxygens_on_Hf": 0.48}}, "Si_O_Si_bridges": 45, "oxygens_on_one_Si": 6, "O_O_bonds": 0}, "structure_from_the_learned_potentials": {"cell_angstrom": [10.5, 10.5, 29.0], "elements": "O O Si O O O O O O Si Si Si Si O O Si O Si O O O Si Si O O Si O O Si O O O O Si O Si Si O O Si O O O O O O O O Si O O O Si O O O O Si Si Si Si O Si Si O O O O O Si O O Hf O O Hf O Hf Hf O O O Hf Hf O O Hf O Hf O Hf O O O Hf O Hf O O O O O Hf O O O O O O O O O O O O O O O O Hf O O Hf Hf O O O Hf O O Hf Hf O O O Hf O O Hf Hf O Hf Hf Hf O O O O O Zr O Pb O O O Zr Zr O O O O Zr Pb O Zr Zr", "tags": "1100100101001000111011101110101010011110011010010110010101100001001110102121212121212111222222121111122122221112111121111112112222112222122121221111111111111111111111", "positions_angstrom": [[0.335, 2.95, 12.815], [4.428, 8.591, 9.792], [0.344, 5.976, 6.09], [9.718, 9.804, 5.279], [2.997, 2.333, 8.837], [4.152, 6.838, 7.777], [7.251, 0.693, 5.163], [8.966, 4.444, 11.466], [0.529, 8.757, 7.398], [6.171, 0.886, 10.67], [0.458, 9.596, 8.77], [3.5, 6.407, 6.35], [4.906, 5.212, 11.649], [6.832, 5.11, 6.64], [0.654, 3.058, 7.822], [5.507, 4.121, 6.509], [6.815, 10.309, 9.659], [9.306, 8.44, 11.068], [7.914, 5.389, 9.074], [6.113, 8.684, 7.783], [1.046, 2.346, 10.429], [4.408, 3.063, 9.323], [8.003, 5.529, 10.69], [4.323, 5.068, 5.893], [0.268, 8.362, 11.848], [1.495, 9.375, 11.482], [8.379, 7.883, 18.008], [5.189, 3.599, 8.017], [1.365, 2.051, 8.866], [5.562, 2.706, 5.637], [6.485, 5.384, 11.252], [8.28, 10.356, 7.366], [7.383, 1.437, 11.589], [6.818, 10.139, 8.05], [4.544, 0.043, 5.247], [1.367, 1.967, 11.974], [4.334, 1.38, 12.89], [4.925, 0.467, 11.656], [9.624, 9.153, 9.622], [5.759, 1.071, 5.8], [3.595, 9.379, 7.397], [5.441, 8.428, 12.329], [8.436, 2.599, 18.204], [9.48, 6.137, 7.02], [2.941, 2.163, 12.464], [8.721, 3.647, 7.371], [3.735, 7.748, 5.388], [1.655, 9.374, 9.855], [0.486, 8.895, 5.763], [7.591, 0.482, 14.057], [8.718, 6.958, 10.885], [1.92, 6.02, 6.568], [4.563, 8.34, 8.201], [8.261, 2.966, 13.556], [1.916, 9.595, 5.319], [5.515, 2.02, 9.795], [0.292, 7.362, 5.194], [4.226, 8.113, 11.335], [7.227, 1.807, 13.158], [8.717, 0.44, 5.895], [3.476, 9.358, 5.769], [0.119, 4.393, 5.612], [10.071, 3.192, 6.606], [9.45, 3.9, 12.932], [9.642, 1.796, 5.893], [0.574, 0.648, 8.394], [2.886, 8.767, 12.013], [1.136, 0.35, 12.096], [3.879, 3.674, 15.808], [8.234, 5.179, 7.508], [8.294, 9.239, 12.008], [5.866, 0.78, 7.396], [6.672, 5.804, 22.31], [6.671, 5.521, 20.07], [4.923, 6.917, 22.019], [6.686, 6.65, 18.336], [6.671, 4.431, 23.782], [4.896, 4.092, 19.706], [1.424, 3.14, 23.41], [4.993, 7.868, 18.093], [3.174, 4.431, 23.781], [6.664, 0.228, 20.157], [8.423, 8.39, 23.406], [3.179, 1.453, 18.572], [1.426, 9.645, 21.823], [10.239, 2.978, 19.919], [8.467, 4.094, 19.702], [6.687, 3.025, 19.969], [3.172, 5.804, 22.308], [3.172, 9.681, 23.782], [10.173, 0.557, 22.306], [10.173, 4.433, 23.783], [3.173, 1.99, 23.837], [6.673, 7.24, 23.835], [1.465, 9.223, 19.788], [1.424, 4.395, 21.826], [10.148, 6.707, 18.25], [10.236, 5.526, 20.109], [3.185, 5.535, 20.085], [4.108, 0.452, 14.168], [4.016, 6.513, 11.26], [8.421, 4.395, 21.827], [8.423, 3.14, 23.41], [10.216, 8.198, 19.759], [10.173, 1.992, 23.834], [3.172, 7.24, 23.833], [4.923, 1.668, 22.02], [10.173, 7.243, 23.834], [6.622, 1.247, 16.44], [1.573, 8.952, 14.823], [7.412, 6.837, 13.626], [8.421, 9.645, 21.822], [8.272, 0.056, 18.125], [9.976, 0.268, 20.162], [3.36, 6.451, 16.049], [3.25, 0.21, 20.179], [8.422, 6.919, 22.018], [1.488, 5.447, 18.091], [3.172, 8.156, 19.813], [6.657, 1.534, 18.547], [1.522, 8.19, 17.818], [4.952, 0.081, 18.168], [10.107, 1.461, 18.522], [6.672, 0.554, 22.31], [6.698, 8.16, 19.914], [3.104, 2.985, 19.975], [10.172, 9.683, 23.776], [1.424, 8.39, 23.406], [4.922, 9.642, 21.825], [1.424, 1.672, 22.019], [8.398, 9.255, 19.694], [1.433, 4.162, 19.708], [4.924, 4.393, 21.824], [6.674, 1.99, 23.836], [6.674, 9.681, 23.781], [4.923, 8.388, 23.408], [1.43, 2.681, 18.021], [8.423, 1.671, 22.018], [3.172, 0.554, 22.31], [3.274, 6.71, 18.247], [1.422, 6.92, 22.018], [4.97, 9.249, 19.701], [10.172, 5.805, 22.31], [4.924, 3.139, 23.408], [10.299, 6.617, 16.209], [10.146, 0.485, 16.434], [8.533, 5.389, 18.162], [1.35, 0.222, 18.5], [4.882, 2.572, 18.272], [1.365, 9.851, 16.467], [9.615, 5.084, 14.031], [1.486, 6.88, 14.419], [4.88, 5.346, 18.104], [2.973, 0.571, 16.608], [5.655, 2.302, 13.32], [8.475, 6.435, 15.216], [4.966, 0.23, 15.942], [6.176, 9.262, 15.487], [6.7, 5.962, 16.203], [4.751, 5.091, 13.291], [4.264, 4.082, 10.606], [7.028, 8.739, 13.449], [1.697, 3.891, 16.086], [8.641, 8.568, 15.116], [4.824, 5.267, 15.342], [8.173, 10.297, 15.968]]}, "structure_after_r2SCAN": {"cell_angstrom": [10.5, 10.5, 29.0], "elements": "O O Si O O O O O O Si Si Si Si O O Si O Si O O O Si Si O O Si O O Si O O O O Si O Si Si O O Si O O O O O O O O Si O O O Si O O O O Si Si Si Si O Si Si O O O O O Si O O Hf O O Hf O Hf Hf O O O Hf Hf O O Hf O Hf O Hf O O O Hf O Hf O O O O O Hf O O O O O O O O O O O O O O O O Hf O O Hf Hf O O O Hf O O Hf Hf O O O Hf O O Hf Hf O Hf Hf Hf O O O O O Zr O Pb O O O Zr Zr O O O O Zr Pb O Zr Zr", "tags": "1100100101001000111011101110101010011110011010010110010101100001001110102121212121212111222222121111122122221112111121111112112222112222122121221111111111111111111111", "positions_angstrom": [[0.279, 2.781, 12.758], [4.402, 8.547, 9.782], [0.344, 5.976, 6.09], [9.718, 9.804, 5.279], [3.003, 2.26, 8.755], [4.152, 6.838, 7.777], [7.251, 0.693, 5.163], [8.873, 4.242, 11.372], [0.529, 8.757, 7.398], [6.142, 0.839, 10.63], [0.458, 9.596, 8.77], [3.5, 6.407, 6.35], [4.856, 5.089, 11.574], [6.832, 5.11, 6.64], [0.654, 3.058, 7.822], [5.507, 4.121, 6.509], [6.822, 10.268, 9.651], [9.336, 8.309, 10.997], [7.876, 5.365, 9.054], [6.113, 8.684, 7.783], [1.09, 2.291, 10.404], [4.39, 2.994, 9.266], [7.965, 5.418, 10.664], [4.323, 5.068, 5.893], [0.292, 8.222, 11.766], [1.493, 9.271, 11.453], [8.28, 7.236, 17.741], [5.189, 3.599, 8.017], [1.375, 2.031, 8.832], [5.562, 2.706, 5.637], [6.431, 5.284, 11.183], [8.28, 10.356, 7.366], [7.343, 1.392, 11.553], [6.818, 10.139, 8.05], [4.544, 0.043, 5.247], [1.359, 1.846, 11.93], [4.293, 1.235, 12.86], [4.888, 0.4, 11.585], [9.63, 9.072, 9.577], [5.759, 1.071, 5.8], [3.595, 9.379, 7.397], [5.434, 8.311, 12.228], [8.343, 1.966, 17.994], [9.48, 6.137, 7.02], [2.911, 2.057, 12.465], [8.721, 3.647, 7.371], [3.735, 7.748, 5.388], [1.663, 9.355, 9.833], [0.486, 8.895, 5.763], [7.591, 0.269, 13.922], [8.765, 6.807, 10.877], [1.92, 6.02, 6.568], [4.563, 8.34, 8.201], [8.226, 2.802, 13.549], [1.916, 9.595, 5.319], [5.508, 1.977, 9.752], [0.292, 7.362, 5.194], [4.186, 8.005, 11.288], [7.196, 1.639, 13.136], [8.717, 0.44, 5.895], [3.476, 9.358, 5.769], [0.119, 4.393, 5.612], [10.071, 3.192, 6.606], [9.385, 3.708, 12.827], [9.642, 1.796, 5.893], [0.574, 0.648, 8.394], [2.877, 8.67, 11.984], [1.109, 0.239, 12.069], [3.709, 3.117, 15.549], [8.234, 5.179, 7.508], [8.315, 9.109, 11.915], [5.866, 0.78, 7.396], [6.578, 5.095, 22.051], [6.565, 4.854, 19.806], [4.829, 6.209, 21.76], [6.587, 6.026, 18.093], [6.577, 3.722, 23.523], [4.789, 3.455, 19.432], [1.331, 2.432, 23.151], [4.892, 7.239, 17.853], [3.08, 3.723, 23.522], [6.577, -0.451, 19.914], [8.329, 7.682, 23.147], [3.066, 0.819, 18.353], [1.332, 8.937, 21.564], [10.148, 2.332, 19.703], [8.369, 3.455, 19.445], [6.576, 2.381, 19.743], [3.078, 5.095, 22.048], [3.078, 8.972, 23.523], [10.079, -0.151, 22.047], [10.079, 3.725, 23.524], [3.079, 1.282, 23.578], [6.579, 6.532, 23.576], [1.393, 8.568, 19.528], [1.33, 3.686, 21.567], [10.055, 6.059, 18.021], [10.137, 4.856, 19.868], [3.1, 4.863, 19.816], [4.004, 0.195, 14.027], [3.972, 6.407, 11.231], [8.327, 3.687, 21.568], [8.329, 2.431, 23.15], [10.134, 7.544, 19.486], [10.079, 1.284, 23.575], [3.078, 6.531, 23.573], [4.829, 0.96, 21.76], [10.079, 6.534, 23.575], [6.53, 0.798, 16.273], [1.513, 8.38, 14.602], [7.404, 6.56, 13.455], [8.327, 8.936, 21.563], [8.199, -0.556, 17.885], [9.879, -0.406, 19.92], [3.241, 5.9, 15.853], [3.161, -0.47, 19.922], [8.328, 6.211, 21.759], [1.377, 4.827, 17.842], [3.095, 7.487, 19.611], [6.556, 0.909, 18.357], [1.521, 7.601, 17.591], [4.876, -0.54, 17.923], [10.032, 0.846, 18.318], [6.579, -0.154, 22.05], [6.613, 7.506, 19.654], [3.003, 2.325, 19.751], [10.078, 8.975, 23.516], [1.33, 7.682, 23.147], [4.829, 8.933, 21.566], [1.33, 0.963, 21.76], [8.313, 8.602, 19.427], [1.339, 3.514, 19.449], [4.83, 3.684, 21.565], [6.58, 1.282, 23.576], [6.58, 8.973, 23.522], [4.83, 7.679, 23.149], [1.342, 2.063, 17.802], [8.329, 0.962, 21.759], [3.079, -0.154, 22.051], [3.161, 6.1, 18.006], [1.329, 6.212, 21.758], [4.879, 8.594, 19.442], [10.078, 5.097, 22.051], [4.83, 2.431, 23.149], [10.256, 6.194, 16.02], [10.118, 0.066, 16.219], [8.451, 4.749, 17.906], [1.244, -0.402, 18.284], [4.766, 1.938, 18.034], [1.259, 9.264, 16.231], [9.592, 4.92, 13.866], [1.418, 6.301, 14.174], [4.791, 4.706, 17.798], [2.861, -0.041, 16.391], [5.625, 2.102, 13.38], [8.387, 6.16, 15.091], [4.886, -0.221, 15.739], [6.136, 8.884, 15.217], [6.61, 5.51, 15.981], [4.687, 4.838, 13.188], [4.184, 3.986, 10.549], [7.047, 8.46, 13.29], [1.552, 3.249, 15.809], [8.636, 8.258, 14.974], [4.723, 4.73, 15.226], [8.16, 10.002, 15.759]]}, "run_times": ["melt and quench of 2 cells with the learned potential PET-MAD, 64 runs (166 atoms): 2,293 to 5,320 s each on 4 vCPUs (AMD EPYC, Intel Xeon).", "r²SCAN relaxation, 128 runs (166 atoms): 128 to 1,080 s each on 16 vCPUs (AMD EPYC, Intel Xeon).", "HSE06 single point, 4 runs (166 atoms): 468 to 737 s each on 16 vCPUs (AMD EPYC, Intel Xeon)."]}